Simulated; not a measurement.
{"formula": "Li2AgSn", "space_group": "Fm-3m", "property": "electron–phonon coupling and superconductivity", "method": {"name": "An attempt at harmonic phonons and their coupling to the electrons by linear response in r²SCAN, without spin–orbit coupling, and then at the isotropic Eliashberg equations, with an assumed μ* of 0.13, the conventional value (arXiv:cond-mat/9604124), which we take at the phonons' root mean square energy", "program": "dft", "known_error": "In our tests, several metals that have been made had an imaginary phonon in PBEsol, and of the 48 that didn't, three had one in r²SCAN."}, "notes": ["The DFT code relaxed the crystal again in r²SCAN, where its volume is the same. Linear response gave its harmonic phonons and their coupling to the electrons, on a mesh that stands for a supercell 14 Å wide. The electrons' smearing of 0.4 eV, with which the phonons were calculated, can hide a weak charge-density wave. For the sums over the Fermi surface, the phonons and their coupling were interpolated onto a much denser mesh.", "The remaining notes are on the crystal's structure and ground state.", "A real form can lie above another if it is made at high pressure or temperature. DFT can also misrank two forms, as r²SCAN puts rutile above anatase, and hcp Co above bcc."], "caution": "Some of these results are doubtful; see the notes after them.", "values": {"electron_phonon_coupling_lambda": null, "superconducting_temperature_K": null}, "structure": {"cell": {"a": 6.48}, "sites": [["Li", "8c", 0.25, 0.25, 0.25], ["Ag", "4a", 0, 0, 0], ["Sn", "4b", 0.5, 0.5, 0.5]], "relaxed_in": "r²SCAN", "starting_structure": "a calculated one from the Materials Project"}, "ground_state": {"method": "r²SCAN", "program": "dft", "energy_above_hull_meV_per_atom": 88, "magnetic_order": "none"}, "notes_on_the_results": {"notes": ["No value is given. In r²SCAN it has an imaginary harmonic phonon, of 1.6i meV at q = (0.5, 0.5, 0) in the reciprocal axes of the cell that is given, which is small enough to be an error of the meshes or the functional. In that phonon, Li has 51% of the atoms' mean square displacement, Sn 33% and Ag 17%. Of the mean square motion between Li and its nearest neighbours (Ag and Sn), 1% is along the bonds and the rest across them. There were 3 runs, in which the phonons' mesh, the k-points and the Fermi surface's mesh stood for supercells of the following widths. At 14, 41 and 119 Å, some phonons came out imaginary between the calculated wavevectors, and λ was 0.90. At 18, 55 and 137 Å, a calculated phonon was imaginary, at 1.8i meV. At 18, 73 and 137 Å, a calculated phonon was imaginary, at 1.6i meV. The last run that gave numbers is the one at 14, 41 and 119 Å.", "The run's numbers follow all the same. They may be far off.", "Coupling: λ = 0.90, with 0.28 states per eV per atom at r²SCAN's Fermi level. The phonons that couple have a logarithmic mean of 5.9 meV and a root mean square of 14.3 meV, so λ⟨ω²⟩ = 182 meV². That product goes inversely as the mass of the atoms that move, so it weighs light atoms most, and compares the strength of scattering only between crystals of like masses. The highest phonon is 45.0 meV.", "Phonons under 5.6 meV give half of λ. By wavevector, the 39% of the zone that couples most strongly gives half. The three lowest of the 12 branches give 71%. By the atoms that move, Li gives 0.11, Ag gives 0.39 and Sn gives 0.40.", "Transition: the isotropic Eliashberg equations give 3.0 K with an assumed repulsion of μ* = 0.13 at the phonons' root mean square energy, 3.7 K with 0.10 and 2.4 K with 0.16. McMillan's formula gives 3.3 K, and Allen and Dynes's 3.5 K.", "The anisotropic equations, which let the gap vary over the Fermi surface as it can in a clean crystal, and follow the density of states away from the Fermi level, give 3.2 K. At a quarter of that temperature, the middle 90% of the states at the Fermi level have gaps of 0.39 to 0.67 meV, a spread of 56% of their mean.", "The coupling makes the electrons 1 + λ = 1.90 times as heavy, and with that their heat capacity over the temperature is γ = 5.04 mJ/(mol K²) per formula unit. The bands alone give a plasma energy of E = 7.2 eV and a Fermi speed of v = 1.09 × 10⁶ m/s, in the mean over directions. Without defects, the London penetration depth is then ħc√(1 + λ)/E = 38 nm. Mitrović's fit gives a superconducting gap of Δ = 0.478 meV for the isotropic transition, and so a coherence length of ħv/(πΔ(1 + λ)) = 252 nm.", "With an eighth of the points on the mesh for the Fermi surface, λ comes out 1% higher, and the transition within 0.1 K. The full mesh's density of states is within 3% of the converged one. These numbers are from the run at 14, 41 and 119 Å. The usual correction of the interpolated phonons, from a finer mesh of k-points, couldn't be had, so they are interpolated plainly, which can put λ a fifth or more off.", "The remaining notes are on the crystal's structure and ground state.", "The crystal lies 88 meV per atom above another structure of this formula, a measured one (COD 1509448) in space group F-43m."]}, "run_times": {"this_property": ["r²SCAN single point (4 atoms, 5×5×5 k-mesh): 5 s on 4 vCPUs (Intel Xeon).", "r²SCAN relaxation, 2 runs (4 atoms, 4 steps): 8 s (8×8×8 k-mesh) and 13 s (15×15×15 k-mesh) on 4 vCPUs (Intel Xeon).", "r²SCAN DFPT electron–phonon coupling with its ground state, Boltzmann resistivity and Eliashberg equations (4 atoms, 9×9×9 k-mesh, 3×3×3 q-mesh, 26×26×26 fine k- and q-mesh): 7.5 min on 16 vCPUs (Intel Xeon).", "r²SCAN DFPT electron–phonon coupling with its ground state, Boltzmann resistivity and Eliashberg equations, completed despite an imaginary phonon, 2 runs (4 atoms, 4×4×4 q-mesh, 30×30×30 fine k- and q-mesh): 3.1 min (12×12×12 k-mesh) and 4.5 min (16×16×16 k-mesh) on 60 vCPUs (Intel Xeon).", "Together these used 9.6 vCPU-hours."]}}